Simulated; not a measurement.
{"formula": "C15H24Cl2FeN24O8", "space_group": "R3", "property": "band gap under pressure", "method": {"name": "r²SCAN+rVV10, from cells of slightly less and more volume with the shape and atoms relaxed, at 0 K", "program": "dft", "known_error": "In our tests of r²SCAN on nine mostly stiff crystals without moments, the gap's dE/d ln V was on average 1.0 eV from the measured one and its dE/dP 7 meV per GPa, though a soft crystal's error per GPa can be many times that."}, "notes": ["The remaining notes are on the crystal's structure and ground state.", "The gap in r²SCAN+rVV10 is typically 20 to 30% too narrow, by our tests."], "caution": "The crystal's structure or ground state is in some doubt; see the notes after the results.", "structure": {"cell": {"a": 11.263, "c": 19.298}, "sites": [["Fe", "3a", 0, 0, 0.0047], ["C", "9b", 0.0405, 0.7534, 0.4824], ["C", "9b", 0.0531, 0.5412, 0.6085], ["C", "9b", 0.1395, 0.3631, 0.2019], ["C", "9b", 0.1336, 0.3836, 0.731], ["C", "9b", 0.1946, 0.1426, 0.51], ["O", "3a", 0, 0, 0.2542], ["O", "3a", 0, 0, 0.7781], ["O", "9b", 0.0307, 0.1341, 0.3547], ["O", "9b", 0.1312, 0.1089, 0.6776], ["N", "9b", 0.0014, 0.3775, 0.4484], ["N", "9b", 0.0172, 0.8658, 0.9474], ["N", "9b", 0.0559, 0.2791, 0.1444], ["N", "9b", 0.0742, 0.6845, 0.5362], ["N", "9b", 0.0812, 0.1898, 0.1148], ["N", "9b", 0.1053, 0.7557, 0.8929], ["N", "9b", 0.1446, 0.0068, 0.0634], ["N", "9b", 0.1932, 0.7411, 0.5678], ["H", "9b", 0.0122, 0.4992, 0.3626], ["H", "9b", 0.01, 0.4495, 0.6394], ["H", "9b", 0.0395, 0.5161, 0.9068], ["H", "9b", 0.0209, 0.6744, 0.1072], ["H", "9b", 0.0326, 0.5292, 0.13], ["H", "9b", 0.0845, 0.4109, 0.2238], ["H", "9b", 0.1364, 0.0725, 0.4681], ["H", "9b", 0.1261, 0.1239, 0.5538], ["Cl", "3a", 0, 0, 0.3286], ["Cl", "3a", 0, 0, 0.7036]], "relaxed_in": "r²SCAN+rVV10", "starting_structure": "a measured one from the Crystallography Open Database"}, "values": {"gap_slope_with_pressure_meV_per_GPa": -69.9, "gap_slope_with_log_volume_eV": 1.06, "least_direct_gap_slope_with_log_volume_eV": 1.09, "hydrostatic_bulk_modulus_GPa": 15.1}, "ground_state": {"method": "r²SCAN+rVV10", "program": "dft", "energy_above_hull_meV_per_atom": 527, "band_gap_eV": 2.71, "magnetic_order": "none"}, "notes_on_the_results": {"notes": ["With 2% less and more volume (steps of 0.02 in ln V), and the shape and atoms relaxed, the pressure changes by +0.33 and −0.27 GPa, which is a bulk modulus of 15.1 GPa. Each 1% of volume changes a by 0.19% and c by 0.61%.", "The r²SCAN+rVV10 gap changes by −22 meV when squeezed and by +20 meV when stretched, so dE/d ln V is 1.06 eV and dE/dP is −69.9 meV per GPa.", "The least direct gap changes by −23 meV when squeezed and by +21 meV when stretched, so its dE/d ln V is 1.09 eV and its dE/dP is −72.2 meV per GPa.", "The remaining notes are on the crystal's structure and ground state.", "Its volume ends 8% smaller than in the measured structure from which it began.", "An atom of Fe has a shortest bond of 1.95 Å, against 2.20 in the starting structure. So it may have ended in a lower spin state than the real crystal's, and then the structure, moments and gap aren't the real one's."]}, "run_times": {"this_property": ["r²SCAN+rVV10 relaxation in a fixed cell, 5 runs (74 atoms, 4×4×4 k-mesh): from 35 s (2 steps) to 2.1 min (9 steps) on 16 vCPUs (AMD EPYC), summing to 7.1 min.", "r²SCAN+rVV10 single point with band energies, 3 runs (74 atoms, 3×3×3 k-mesh, bands at 8 k-points): 17 to 19 s each on 16 vCPUs (AMD EPYC), summing to 53 s.", "Together these used 2.1 vCPU-hours."]}}